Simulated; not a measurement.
{"formula": "Mg2Ni2AuZn5", "space_group": "P4/mbm", "property": "orbital make-up of the electronic states", "method": {"name": "r²SCAN, with Löwdin's projections of the states", "program": "our DFT code", "known_error": "In our tests on 61 crystals, our DFT code and VASP agreed within 0.05 eV on a centre and 1 point on a share nine times in ten, but another choice of orbitals often changes a share by 10 to 60% of itself, and typically moves a centre by 0.1 eV, or by 0.3 for an early metal's d and 0.7 for a metal's p."}, "notes": ["Our DFT code projects the states on free atoms' orbitals, made orthogonal by Löwdin's method, and our own script averages over energy, so counts and shares are approximate.", "A shell's centre is the mean energy of the middle 80% of its filled states, over all its element's atoms, and its marks are the means around their 10% and 90% points. Its count includes its share of the bonds, so a formally empty shell has one too.", "In our tests against measurement (in arXiv:1505.05245 and arXiv:2007.11150), r²SCAN put the d states of Zn and Cd 1.6 to 3.2 eV too high.", "Energies are from the Fermi level, and states are counted down to −12 eV, or −17 for Zn 3d. A shell may have gaps between its marks, so its centre is a mean and needn't be a level. Weight in a distant band can pull a mark far out, and the centre too.", "Densities of states are of both spins, and are converged to about 5%, except beside narrow peaks and in dips. Those at the Fermi level are averaged over about 0.1 eV, so beside a steep edge they take in its tail.", "These states are calculated without spin–orbit coupling, which would split Au 5d."], "caution": "Some of these results are doubtful; see the notes after them.", "structure": {"cell": {"a": 8.732, "c": 3.848}, "sites": [["Mg", "4g", 0.1752, 0.6752, 0], ["Ni", "4g", 0.3833, 0.8833, 0], ["Au", "2a", 0, 0, 0], ["Zn", "2c", 0, 0.5, 0.5], ["Zn", "8j", 0.073, 0.2076, 0.5]], "relaxed_in": "r²SCAN", "starting_structure": "a calculated one from the Alexandria database"}, "values": {"filled_shells": {"Ni 3d": {"electrons_per_atom": 9.2, "centre_eV": -1.88, "lower_mark_eV": -3.0, "upper_mark_eV": -1.1}, "Au 5d": {"electrons_per_atom": 9.8, "centre_eV": -5.29, "lower_mark_eV": -7.0, "upper_mark_eV": -4.1}, "Zn 3d": {"electrons_per_atom": 10.0, "centre_eV": -7.78, "lower_mark_eV": -8.2, "upper_mark_eV": -7.2}}, "states_at_the_fermi_level_per_eV_per_atom": 0.35, "mean_states_per_eV_per_atom_in_ranges_from_the_fermi_level": {"−1.5 to 0 eV": 0.5, "−0.3 to 0 eV": 0.32, "0 to 0.3 eV": 0.35, "0 to 1.5 eV": 0.31}, "shares_at_the_fermi_level_percent": {"Ni 3d": 27, "Au 5d": 2, "Zn 3d": 1, "the rest": 70}, "states_at_the_fermi_level_per_eV_per_atom_of_its_element": {"Ni 3d": 0.46, "Au 5d": 0.065, "Zn 3d": 0.008}}, "ground_state": {"method": "r²SCAN", "program": "our DFT code", "energy_above_hull_meV_per_atom": 97, "magnetic_order": "none"}, "notes_on_the_results": {"notes": ["Within 1.5 eV of the Fermi level the density of states, per eV and atom and averaged over about 0.1 eV, is highest (1.69) at the lower end of that range. Within 1.5 eV of the Fermi level it is lowest (0.26) at the upper end of that range.", "The rest of the states lies in shells that aren't named, such as most elements' outer s, or in no orbital, as between the atoms. At the Fermi level it is so large that the named shells are a poor description. Most metals' empty p shells aren't projected on, so their neighbours' counts and shares take in part of that weight."]}, "run_times": {"this_property": ["Our DFT code, r²SCAN single point with density of states (20 atoms, 144 k-points, 1,088-point k-mesh for the density of states): 66 s on 16 vCPUs (Intel Xeon)."]}}